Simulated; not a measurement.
{"formula": "MnTaS4", "space_group": "C2/m", "property": "magnetocrystalline anisotropy and orbital moments", "method": {"name": "r²SCAN with spin–orbit coupling, in the projected form, by second variation, summed by tetrahedra", "program": "dft", "known_error": "On 20 ferromagnetic metals in our tests, given their measured structures and orders, it had the measured easy direction for 16 and the anisotropy constant within a factor of two for 10, but another order can reverse its sign. r²SCAN has no unique form for spins that can tilt. On 60 random magnets with small cells, in the DFT code but with smearing, older PAW data and coarser k-meshes, the spin–orbit part in its multicollinear form, which we trust less, differed from the projected form's by a median of 21%, and had the other sign for 6. In the projected form, second variation came within 10% of self-consistent runs for 56 of the 58 of those that had both."}, "notes": ["The anisotropy field is 2K/M, the magnetic hardness is √(K/μ₀M²), and the bound on the energy product is for a coercivity as large as that field.", "With so heavy an element, second variation can be a third off a self-consistent result.", "The anisotropy is for 0 K, and includes the dipolar energy. We haven't tested the orbital moments against measurements.", "An element's sites are numbered as they come in the structure.", "The remaining notes are on the crystal's structure and ground state.", "Without a U, r²SCAN+rVV10 can turn an insulating sulfide or selenide with moments into a metal, as r²SCAN did GaV₄S₈ in our tests, though most such metals had no gap in HSE06 either.", "r²SCAN+rVV10 can give a metal moments that are too large, or that the real one lacks, and can choose the wrong order."], "values": {"anisotropy_constant_MJ_per_m3": 0.048, "anisotropy_energy_meV_per_magnetic_atom": 0.035, "easy_axis": "[1 0 −0.39]", "hard_axis": "[0.27 0 1]", "direction_is_clear_of_the_k_point_error": true, "anisotropy_field_T": 0.32, "magnetic_hardness_parameter": 0.64, "bound_on_the_energy_product_kJ_per_m3": 29, "spin_magnetisation_T": 0.38, "orbital_moments_μB": {"spins along [1 0 −0.39]": {"Ta": -0.016}, "spins along b": {"Ta": -0.021}}}, "structure": {"cell": {"a": 12.972, "b": 3.45, "c": 5.933, "beta": 117.68}, "sites": [["Mn", "2a", 0, 0, 0], ["Ta", "2d", 0, 0.5, 0.5], ["S", "4i", 0.1234, 0, 0.4504], ["S", "4i", 0.3787, 0, 0.045]], "relaxed_in": "r²SCAN+rVV10", "starting_structure": "a calculated one from the Alexandria database"}, "ground_state": {"method": "r²SCAN+rVV10", "program": "dft", "energy_above_hull_meV_per_atom": 26, "magnetic_order": "ferromagnetic"}, "notes_on_the_results": {"notes": ["Spin–orbit coupling is added to the collinear state by second variation. In r²SCAN the spin moments within atomic spheres are Mn 3.53, Ta 0.14, S1 −0.04, S2 −0.04 μB.", "The easiest direction is [1 0 −0.39]. Spins along b cost 0.0353 meV per magnetic atom more, and along [0.27 0 1], the hardest, 0.0580. The barrier between the first two is K = 0.048 MJ/m³, to within about 0.002 from the k-points and how they are summed.", "In meV per magnetic atom, the energy along b less that along [1 0 −0.39] is made of +0.082 from spin–orbit coupling in second variation with smearing, −0.002 from removing the smearing and −0.044 from the dipolar fields between the atoms (without a sample's shape). Half the change in each element's spin–orbit energy is Mn +0.027, Ta +0.041, S +0.010. That splits what two elements cause together equally between them, and would add up to the first part if second order were exact.", "Orbital moments are means over a site's atoms, projected on orthogonalised (Löwdin) atomic orbitals, in second variation, and positive where parallel to the atom's spin.", "The dipolar part is summed over the spin density of the run without spin–orbit coupling. It leaves out each atom's field on itself, taking an atom to be all the points that lie nearest to it. With touching spheres as the atoms, it would be −0.043 meV per magnetic atom, in place of −0.044.", "In its projected form, r²SCAN sees the spin density only along the direction that is being tested, so a tilt of the spins away from that direction has no exchange field.", "The finest k-mesh has 3,072 points. The directions' energies are summed on it by tetrahedra, which have no smearing but converge more slowly with the k-mesh. The density, the spin and orbital moments and the elements' shares have a Gaussian smearing of 0.1 eV. The PAW data and the cutoff, of 528 eV, are the defaults of the DFT code."]}, "run_times": {"this_property": ["r²SCAN single point (6 atoms, 384 k-points, spin-polarised): 40 s on 4 vCPUs (Intel Xeon).", "NumPy and SciPy, dipolar sum over the spin density: 4 s on 4 vCPUs (Intel Xeon).", "r²SCAN single point with force-theorem magnetic anisotropy, continued from the converged state, 2 runs (6 atoms, 384 k-points, spin-polarised): 1.9 min and 9.2 min (3,072-point k-mesh for the non-self-consistent bands) on 4 vCPUs (Intel Xeon).", "Together these used 47 vCPU-minutes."]}}